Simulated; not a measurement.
{"formula": "ZrTiAs2", "space_group": "P6_3mc", "property": "electric field gradients and quadrupole couplings", "method": {"name": "r²SCAN", "program": "dft", "known_error": "In our tests on 74 crystals, 83 quadrupole couplings of various elements lay typically 10% from the measured ones, and within 25% four times in five, though small ones can be far off."}, "notes": ["The gradients are for atoms at rest. Vzz is the tensor's principal value of largest size. A coupling is the size of eQVzz/h, for the isotope's tabulated quadrupole moment Q (Stone, IAEA, INDC(NDS)-0833, 2021). A site's number counts its element's sites in the structure's order."], "caution": "Some of these results are doubtful; see the notes after them.", "structure": {"cell": {"a": 3.742, "c": 12.451}, "sites": [["Zr", "2b", "1/3", "2/3", 0], ["Ti", "2b", "1/3", "2/3", 0.2659], ["As", "2a", 0, 0, 0.3729], ["As", "2b", "1/3", "2/3", 0.6393]], "relaxed_in": "r²SCAN", "starting_structure": "a calculated one from the Open Quantum Materials Database"}, "values": {"sites": {"Zr": {"Vzz_1e21_V_per_m2": -2.82, "asymmetry": 0.0, "isotope": "91Zr", "quadrupole_coupling_size_MHz": 12.0, "highest_NQR_line_MHz": 3.6}, "Ti": {"Vzz_1e21_V_per_m2": -1.96, "asymmetry": 0.0, "isotope": "49Ti", "quadrupole_coupling_size_MHz": 11.7, "highest_NQR_line_MHz": 2.51}, "As1": {"Vzz_1e21_V_per_m2": 2.58, "asymmetry": 0.0, "Vzz_axis": "along c", "isotope": "75As", "quadrupole_coupling_size_MHz": 19.4, "highest_NQR_line_MHz": 9.69}, "As2": {"Vzz_1e21_V_per_m2": -0.88, "asymmetry": 0.0, "Vzz_axis": "along c", "isotope": "75As", "quadrupole_coupling_size_MHz": 6.61, "highest_NQR_line_MHz": 3.31}}}, "ground_state": {"method": "r²SCAN", "program": "dft", "energy_above_hull_meV_per_atom": 9, "magnetic_order": "none"}, "notes_on_the_results": {"notes": ["By Löwdin's projections, As1's p orbital along the axis of Vzz holds 1.30 electrons, and the two across it 1.32 each on average; As2's p orbital along the axis of Vzz holds 1.32 electrons, and the two across it 1.29 each on average. These counts move charge from anions to cations, so they compare only between sites with like neighbours, and to about 0.03 electron. In our tests an imbalance of under 0.2 electron followed the gradient poorly.", "At Zr and Ti, a coarser mesh of k-points may change the gradient by up to a quarter, or by 0.04 × 10²¹ V/m² where it is small."]}, "run_times": {"this_property": ["r²SCAN single point with electric field gradients (8 atoms, 3,388 k-points): 13 s on 16 vCPUs (AMD EPYC).", "r²SCAN single point with electric field gradients (8 atoms, 1,445 k-points): 33 s on 4 vCPUs (AMD EPYC).", "r²SCAN single point (8 atoms, 676 k-points): 29 s on 4 vCPUs (AMD EPYC).", "Together these used 7.6 vCPU-minutes."]}}